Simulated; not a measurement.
{"formula": "YFe6Zn6", "space_group": "Immm", "property": "plasma frequency and Fermi velocity", "method": {"name": "r²SCAN", "program": "The DFT code and BoltzTraP2 26.3.1", "known_error": "In our tests on 28 metals, its plasma frequencies missed the measured ones by 13% in the median and were mostly too high, most of all in the magnets Fe and FeSn, at 1.7 and 2.6 times the measured."}, "notes": ["BoltzTraP2 interpolated the bands from 1728 irreducible k-points. The sums over the Fermi surface are at 300 K, without spin–orbit coupling. The plasma frequency is Drude's, unscreened. All electrons are taken to have one mean free path λ, which isn't calculated. Correlations that make electrons heavier are left out.", "These are the figures of the magnetic order that is given, and can change much with that order.", "The remaining notes are on the crystal's structure and ground state.", "r²SCAN puts the magnetic metals Cr, Fe and Co too low in energy beside many of their compounds, so one that has been made can seem unstable, most of all where that element is among its competing phases.", "r²SCAN can give a metal moments that are too large, or that the real one lacks, and can choose the wrong order."], "structure": {"cell": {"a": 4.944, "b": 8.61, "c": 8.709}, "sites": [["Y", "2a", 0, 0, 0], ["Fe", "4j", 0.5, 0, 0.2315], ["Fe", "8k", 0.25, 0.25, 0.25], ["Zn", "4g", 0, 0.3506, 0], ["Zn", "4h", 0, 0.2935, 0.5], ["Zn", "4i", 0, 0, 0.3447]], "relaxed_in": "r²SCAN", "starting_structure": "a calculated one from the Alexandria database"}, "values": {"plasma_frequency_eV": 2.12, "rms_fermi_velocity_1e5_m_per_s": 1.98, "resistivity_times_mean_free_path_1e-16_ohm_m2": 23.6, "lowest_plasma_frequency_eV": 1.52, "highest_plasma_frequency_eV": 2.51, "resistivity_times_mean_free_path_along_best_axis_1e-16_ohm_m2": 16.8, "resistivity_times_mean_free_path_along_worst_axis_1e-16_ohm_m2": 42.9}, "ground_state": {"method": "r²SCAN", "program": "dft", "energy_above_hull_meV_per_atom": 146, "magnetic_order": "antiferromagnetic"}, "notes_on_the_results": {"notes": ["The plasma frequency is 2.51 eV along b, 2.20 along a and 1.52 along c, with a root mean square of 2.12. On their own k-mesh, these sums have 0.63 states per eV and atom at the Fermi level.", "The resistivity times λ is 16.8 × 10⁻¹⁶ Ω m² along b, 22.6 along a and 42.9 along c, with a harmonic mean of 23.6."]}, "run_times": {"this_property": ["r²SCAN single point with band energies, 14 runs (26 atoms, 250 k-points, spin-polarised): from 81 s (bands at 48 k-points) to 6.5 min (bands at 320 k-points) on 16 vCPUs (Intel Xeon), summing to 47 min.", "BoltzTraP2, band interpolation and Boltzmann transport, 5 runs (26 atoms, 28 bands): from 6 s (48 irreducible k-points) to 19 s (1,728 irreducible k-points) on 4 vCPUs (Intel Xeon), summing to 45 s.", "Together these used 13 vCPU-hours."]}}